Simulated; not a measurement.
{"subject": "Diffusion of H along the Σ9 (221)[1-10] symmetric tilt boundary of Ag (fcc)", "series": ["Solutes and the host's own atoms diffusing along the Σ9 (221)[1-10] symmetric tilt boundary of Ag (fcc), in which the moving element changes", "Diffusion of H along grain boundaries of Ag (fcc), in which the boundary changes", "Diffusion of H along the Σ9 (221)[1-10] symmetric tilt boundary of metals, in which the host changes"], "method": "Plane-wave PAW r²SCAN, at a cutoff of 510 eV, with no spin–orbit coupling, zero-point energy, tunnelling or entropy. The periodic cell has 120 sites and one defect, 8.7 Å from its images. Its size is fixed, as are the atoms at its second boundary, 14.0 Å away. The perfect crystal's cell has 108 sites, and meshes that are about as dense. A learned potential proposed the defect's forms and the hops between them, some of several atoms at once, within about 4.5 Å of the boundary. An optimiser of ours then relaxed on r²SCAN's forces the forms that might be lowest, and the forms and saddles of the lowest routes, aiming at 0.03 eV/Å, on 5 k-points and with a Gaussian smearing of 0.25 eV. Those runs had no spin. Hops in which atoms pass from site to site in a ring round the cell were left out. Each relaxed hop was traced from end to end, in steps that move no atom by more than about 0.7 Å, so a short one may have no points but its ends and its top. No frequencies were calculated. Each energy is a single point on 28 k-points, with a search for lower electronic states, extrapolated from a smearing of 0.15 eV. There the program solves a few k-points and interpolates to the rest, and the search's trials take a coarser mesh. The other methods are such single points on r²SCAN's deciding structures, on 28 k-points, scaled to their own volume of Ag: PBEsol (480 eV, lengths × 0.9869) and RPBE (480 eV, lengths × 1.0255). Lengths, charges and moments are r²SCAN's. A route is a chain of hops that carries H on without end, at least partly along the named direction, and its migration barrier is its highest point over that defect's lowest form. Each activation energy counts from the lowest state in its own cell, so where the boundary binds the mover it can have a higher one than the crystal and still carry more. An activation energy adds the cost of forming that defect from the lowest state of H in the same cell, with the host's atoms taken from or given to the perfect crystal. H was made to travel only as an interstitial.", "known_errors": "In random cases without a gap, a second search, twice as hard and on another potential, changed the easiest direction's value by 0.03 eV on average (2% of the mean value), and by over 0.1 eV in 4 of 32, and the other direction's by 0.02 eV on average (1% of the mean value), and by over 0.1 eV in 3 of 32. In tests, mostly of metals' grain boundaries, a new search in a cell of about twice the area changed the easiest direction's value by 0.15 eV on average (8% of the mean value), and by over 0.1 eV in 7 of 12, and the other direction's by 0.13 eV on average (6% of the mean value), and by over 0.1 eV in 3 of 11. One ordered boundary or interface at 0 K isn't a real one, which is more disordered and has many routes.", "lab_check": "This sort missed its lab check, of activation energies in metals. Differences between guests in one metal were off by 0.41 eV, or 148% of their measured size. Differences between metals' self-diffusion were off by 0.50 eV, or 54% of their measured size. Most guests' measurements are of the triple product, which includes segregation, and were compared with the route's top over the guest in the perfect crystal. The median of three of our higher-energy boundaries stood for a polycrystal. Each was taken in its easiest direction, though a real polycrystal needs the harder ones too.", "clean_boundary": {"method": "r²SCAN", "crystal": "fcc", "sigma": 9, "disorientation_deg": 38.94, "energy_J_m2": 0.464, "excess_volume_A": 0.3, "work_of_separation_J_m2": 1.58, "roomiest_hole_radius_A": 2.25, "roomiest_hole_radius_in_the_bulk_A": 2.05, "repeat_in_coincidence_cells": 1, "found_by": "A search of 3,319 trials on interatomic potentials, ranked by the learned PET-MAD, varied the grains' slide, the boundary's number of atoms and its repeat, at the crystal's composition. r²SCAN relaxed the lowest candidates, and this is the lowest of those that ended soundly, or the simplest that ties with it."}, "in_the_perfect_crystal": [{"defect": "H on a site", "searched": {"PET-MAD": {"starts": 5, "forms": 1}, "r²SCAN": {"forms": 1}}, "forms": [{"form": "A", "H": {"neighbours_A": {"Ag": [1.87, 1.88, 1.89]}, "next_atom_beyond_those_A": 3.26, "Voronoi_volume_A3": 14.9, "from_the_nearest_Ag_site_A": 1.53, "Bader_charge_e": -0.19}, "over_the_lowest_form_eV": {"r²SCAN": 0.0}}], "lowest_form_over_the_lowest_state_of_H_here_eV": {"r²SCAN": 0.67, "PBEsol": 0.86, "RPBE": 0.51}}, {"defect": "H as an interstitial", "searched": {"PET-MAD": {"starts": 23, "forms": 2, "paths": 8}, "r²SCAN": {"forms": 2, "paths": 1}}, "forms": [{"form": "A", "H": {"neighbours_A": {"Ag": [2.09, 2.09, 2.09, 2.09, 2.1, 2.1]}, "next_atom_beyond_those_A": 3.57, "Voronoi_volume_A3": 9.2, "Bader_charge_e": -0.21}, "over_the_lowest_form_eV": {"r²SCAN": 0.0}}, {"form": "B", "H": {"neighbours_A": {"Ag": [1.87, 1.88, 1.88, 1.88]}, "next_atom_beyond_those_A": 3.42, "Voronoi_volume_A3": 10.4, "Bader_charge_e": -0.2}, "over_the_lowest_form_eV": {"r²SCAN": 0.06}}], "lowest_form_over_the_lowest_state_of_H_here_eV": {"r²SCAN": 0.0, "PBEsol": 0.0, "RPBE": 0.0}, "main_hops": [{"hop": 1, "between_forms": ["A", "B"], "atoms_that_move_A": [["H", 1.78]], "H_at_the_top": {"neighbours_A": {"Ag": [1.81, 1.81, 1.81]}, "next_atom_beyond_those_A": 2.49, "Voronoi_volume_A3": 10.2, "Bader_charge_e": -0.18}, "top_over_its_two_ends_eV": {"r²SCAN": [0.18, 0.11]}, "top_over_the_lowest_form_eV": {"r²SCAN": 0.18}}], "lowest_route_in_any_direction": {"hops_in_a_repeat": 2, "repeat_A": 2.9, "highest_hop": 1, "migration_barrier_eV": {"r²SCAN": 0.18, "PBEsol": 0.25, "RPBE": 0.14}}}], "at_the_boundary": [{"defect": "H on a site", "searched": {"PET-MAD": {"starts": 22, "forms": 9}, "r²SCAN": {"forms": 2}}, "forms": [{"form": "A", "H": {"height_A": 0.38, "neighbours_A": {"Ag": [1.92, 1.93, 1.96, 1.99]}, "next_atom_beyond_those_A": 2.95, "Voronoi_volume_A3": 12.2, "from_the_nearest_Ag_site_A": 1.93, "Bader_charge_e": -0.22}, "host_atoms_well_off_their_sites": 1, "over_the_lowest_form_eV": {"r²SCAN": 0.0}}], "lowest_form_over_the_lowest_state_of_H_here_eV": {"r²SCAN": 0.45, "PBEsol": 0.54, "RPBE": 0.32}}, {"defect": "H as an interstitial", "searched": {"PET-MAD": {"starts": 70, "forms": 22, "paths": 277}, "r²SCAN": {"forms": 5, "paths": 3, "further_tops_looked_at": 14}}, "forms": [{"form": "A", "H": {"height_A": 1.35, "neighbours_A": {"Ag": [1.96, 1.97, 1.99, 2.08]}, "next_atom_beyond_those_A": 2.6, "Voronoi_volume_A3": 12.2, "Bader_charge_e": -0.22}, "over_the_lowest_form_eV": {"r²SCAN": 0.0}}, {"form": "B", "H": {"height_A": 0.42, "neighbours_A": {"Ag": [2.0, 2.03, 2.03, 2.03, 2.04]}, "next_atom_beyond_those_A": 3.08, "Voronoi_volume_A3": 10.6, "Bader_charge_e": -0.21}, "over_the_lowest_form_eV": {"r²SCAN": 0.05}}, {"form": "C", "H": {"height_A": 1.18, "neighbours_A": {"Ag": [1.9, 1.91, 1.97, 2.27]}, "next_atom_beyond_those_A": 3.01, "Voronoi_volume_A3": 12.1, "Bader_charge_e": -0.2}, "over_the_lowest_form_eV": {"r²SCAN": 0.06}}, {"form": "D", "H": {"height_A": 0.09, "neighbours_A": {"Ag": [1.9, 1.94, 1.95, 1.96]}, "next_atom_beyond_those_A": 3.37, "Voronoi_volume_A3": 12.1, "Bader_charge_e": -0.21}, "over_the_lowest_form_eV": {"r²SCAN": 0.07}}], "lowest_form_over_the_lowest_state_of_H_here_eV": {"r²SCAN": 0.0, "PBEsol": 0.0, "RPBE": 0.0}, "main_hops": [{"hop": 1, "between_forms": ["C", "D"], "atoms_that_move_A": [["H", 1.86]], "H_at_the_top": {"height_A": 0.55, "neighbours_A": {"Ag": [1.89, 1.9]}, "next_atom_beyond_those_A": 2.23, "Voronoi_volume_A3": 12.1, "Bader_charge_e": -0.2}, "top_over_its_two_ends_eV": {"r²SCAN": [0.09, 0.07]}, "top_over_the_lowest_form_eV": {"r²SCAN": 0.14}}, {"hop": 2, "between_forms": ["B", "D"], "atoms_that_move_A": [["H", 2.87]], "H_at_the_top": {"height_A": 0.09, "neighbours_A": {"Ag": [1.88, 1.88]}, "next_atom_beyond_those_A": 2.4, "Voronoi_volume_A3": 12.2, "Bader_charge_e": -0.2}, "top_over_its_two_ends_eV": {"r²SCAN": [0.15, 0.13]}, "top_over_the_lowest_form_eV": {"r²SCAN": 0.2}}, {"hop": 3, "between_forms": ["B", "D"], "atoms_that_move_A": [["H", 1.95]], "H_at_the_top": {"height_A": 0.2, "neighbours_A": {"Ag": [1.8, 1.8, 1.81]}, "next_atom_beyond_those_A": 2.7, "Voronoi_volume_A3": 11.4, "Bader_charge_e": -0.19}, "top_over_its_two_ends_eV": {"r²SCAN": [0.19, 0.17]}, "top_over_the_lowest_form_eV": {"r²SCAN": 0.24}}], "lowest_route_along_[1-10]": {"hops_in_a_repeat": 2, "repeat_A": {"[1-10]": 2.9, "[11-4]": 0.0}, "highest_hop": 1, "migration_barrier_eV": {"r²SCAN": 0.14, "PBEsol": 0.13, "RPBE": 0.14}}, "lowest_route_along_[11-4]": {"hops_in_a_repeat": 4, "repeat_A": {"[1-10]": 2.9, "[11-4]": 8.71}, "highest_hop": 3, "migration_barrier_eV": {"r²SCAN": 0.24, "PBEsol": 0.29, "RPBE": 0.19}}}], "result": {"in the perfect crystal": {"carried_in_r²SCAN_by": "H as an interstitial", "activation_energy_eV": {"r²SCAN": 0.18, "PBEsol": 0.25, "RPBE": 0.14}}, "along [1-10]": {"carried_in_r²SCAN_by": "H as an interstitial", "activation_energy_eV": {"r²SCAN": 0.14, "PBEsol": 0.13, "RPBE": 0.14}}, "along [11-4]": {"carried_in_r²SCAN_by": "H as an interstitial", "activation_energy_eV": {"r²SCAN": 0.24, "PBEsol": 0.29, "RPBE": 0.19}}, "segregation_energy_eV_negative_if_bound": {"r²SCAN": -0.19, "PBEsol": -0.17, "RPBE": -0.15}, "easiest_top_over_the_lowest_state_in_the_perfect_crystal_eV": {"r²SCAN": -0.04, "PBEsol": -0.04, "RPBE": -0.01}, "easiest_direction_less_the_perfect_crystal_eV": {"r²SCAN": -0.03, "PBEsol": -0.12, "RPBE": 0.0}, "agreement": "In PBEsol the activation energy is lower along the boundary. In r²SCAN and RPBE the difference is within 0.05 eV of zero. They span 0.12 eV, or 100% of the largest.", "with_the_segregation_energy_counted": {"about": "That difference plus the segregation energy is the change in the activation energy of the flux of H, while it's dilute and in equilibrium with the perfect crystal. A strongly bound one soon fills its sites, and then gains less.", "easiest_direction_less_the_perfect_crystal_eV": {"r²SCAN": -0.22, "PBEsol": -0.29, "RPBE": -0.15}, "agreement": "The methods agree on the sign. In r²SCAN, PBEsol and RPBE that flux has a lower activation energy along the boundary. They span 0.14 eV, or 48% of the largest."}, "log10_rates": {"about": "The common logarithm of (kT/h) exp(−E/kT), per second, with that activation energy as E. The prefactor is assumed, and entropies and correlation are left out, so it may be off by a few powers of ten.", "at_100_C": {"easiest direction": {"r²SCAN": 11.0, "PBEsol": 11.1, "RPBE": 11.0, "spread": 0.1}, "perfect crystal": {"r²SCAN": 10.5, "PBEsol": 9.5, "RPBE": 11.0, "spread": 1.5}}, "at_400_C": {"easiest direction": {"r²SCAN": 12.1, "PBEsol": 12.2, "RPBE": 12.1, "spread": 0.1}, "perfect crystal": {"r²SCAN": 11.8, "PBEsol": 11.3, "RPBE": 12.1, "spread": 0.8}}}}, "structures": {"of": "H as an interstitial, at the boundary, relaxed in r²SCAN", "cell_A": [[8.7081, 0.0, 0.0], [0.0, 8.7081, 0.0], [0.0, 0.0, 27.9773]], "boundary_at_z_A": 13.99, "symbols": "Ag Ag Ag Ag Ag Ag Ag Ag Ag Ag Ag Ag Ag Ag Ag Ag Ag Ag Ag Ag Ag Ag Ag Ag Ag Ag Ag Ag Ag Ag Ag Ag Ag Ag Ag Ag Ag Ag Ag Ag Ag Ag Ag Ag Ag Ag Ag Ag Ag Ag Ag Ag Ag Ag Ag Ag Ag Ag Ag Ag Ag Ag Ag Ag Ag Ag Ag Ag Ag Ag Ag Ag Ag Ag Ag Ag Ag Ag Ag Ag Ag Ag Ag Ag Ag Ag Ag Ag Ag Ag Ag Ag Ag Ag Ag Ag Ag Ag Ag Ag Ag Ag Ag Ag Ag Ag Ag Ag Ag Ag Ag Ag Ag Ag Ag Ag Ag Ag Ag Ag H", "lowest_form_A": [[1.45, 1.01, 0.62], [0.0, 3.36, 1.22], [1.45, 5.84, 1.8], [0.0, 1.49, 26.17], [1.45, 7.72, 26.75], [0.0, 5.37, 27.36], [4.35, 1.01, 0.62], [2.9, 3.36, 1.22], [4.35, 5.84, 1.8], [2.9, 1.49, 26.17], [4.35, 7.72, 26.75], [2.9, 5.37, 27.36], [7.26, 1.01, 0.62], [5.8, 3.36, 1.22], [7.26, 5.84, 1.8], [5.8, 1.49, 26.17], [7.26, 7.72, 26.75], [5.8, 5.37, 27.36], [-0.0, 8.2, 2.53], [1.45, 1.92, 3.29], [-0.0, 4.37, 3.9], [1.45, 6.78, 4.57], [-0.0, 0.47, 5.3], [1.45, 2.91, 5.96], [-0.0, 5.33, 6.62], [1.45, 7.73, 7.34], [-0.0, 1.44, 8.01], [1.45, 3.89, 8.67], [-0.0, 6.29, 9.37], [1.45, 8.68, 10.08], [-0.0, 2.41, 10.68], [1.48, 4.86, 11.43], [-0.0, 7.24, 12.2], [1.43, 1.0, 12.75], [-0.01, 3.35, 13.38], [1.46, 7.73, 14.62], [0.0, 5.37, 15.24], [1.45, 2.88, 15.8], [0.0, 0.52, 16.54], [1.46, 6.8, 17.28], [0.0, 4.34, 17.9], [1.45, 1.94, 18.58], [0.0, 8.25, 19.31], [1.45, 5.81, 19.96], [0.0, 3.38, 20.63], [1.45, 0.98, 21.34], [-0.0, 7.27, 22.02], [1.45, 4.83, 22.67], [0.0, 2.43, 23.4], [1.45, 0.02, 24.07], [-0.0, 6.28, 24.69], [1.45, 3.84, 25.44], [2.9, 8.2, 2.53], [4.35, 1.92, 3.29], [2.9, 4.37, 3.9], [4.35, 6.78, 4.58], [2.9, 0.47, 5.31], [4.35, 2.91, 5.96], [2.9, 5.33, 6.63], [4.35, 7.72, 7.35], [2.9, 1.44, 8.02], [4.35, 3.88, 8.67], [2.9, 6.28, 9.4], [4.35, 8.7, 10.07], [2.89, 2.44, 10.7], [4.35, 4.87, 11.46], [2.91, 7.24, 12.18], [4.34, 0.99, 12.75], [2.91, 3.32, 13.38], [4.36, 7.71, 14.61], [2.91, 5.36, 15.21], [4.35, 2.88, 15.81], [2.91, 0.53, 16.54], [4.36, 6.8, 17.28], [2.9, 4.35, 17.9], [4.36, 1.94, 18.58], [2.9, 8.25, 19.31], [4.35, 5.8, 19.96], [2.9, 3.38, 20.63], [4.36, 0.98, 21.34], [2.9, 7.27, 22.02], [4.35, 4.83, 22.67], [2.9, 2.43, 23.4], [4.35, 0.02, 24.07], [2.9, 6.28, 24.69], [4.35, 3.84, 25.44], [5.81, 8.2, 2.53], [7.26, 1.92, 3.29], [5.8, 4.37, 3.9], [7.25, 6.78, 4.58], [5.8, 0.47, 5.31], [7.25, 2.91, 5.96], [5.8, 5.34, 6.63], [7.25, 7.73, 7.34], [5.8, 1.44, 8.02], [7.26, 3.89, 8.67], [5.8, 6.28, 9.4], [7.25, 8.68, 10.08], [5.8, 2.44, 10.7], [7.22, 4.86, 11.43], [5.79, 7.24, 12.18], [7.25, 1.0, 12.76], [5.78, 3.33, 13.38], [7.25, 7.73, 14.62], [5.81, 5.36, 15.21], [7.26, 2.88, 15.8], [5.8, 0.52, 16.54], [7.26, 6.8, 17.28], [5.81, 4.34, 17.9], [7.26, 1.94, 18.58], [5.81, 8.25, 19.31], [7.26, 5.81, 19.96], [5.81, 3.38, 20.64], [7.26, 0.98, 21.34], [5.8, 7.27, 22.02], [7.26, 4.83, 22.67], [5.8, 2.42, 23.4], [7.26, 0.02, 24.07], [5.8, 6.28, 24.69], [7.26, 3.84, 25.45], [-0.0, 5.29, 12.64]], "top_of_the_easiest_route_A": [[1.45, 1.01, 0.62], [0.0, 3.36, 1.22], [1.45, 5.84, 1.8], [0.0, 1.49, 26.17], [1.45, 7.72, 26.75], [0.0, 5.37, 27.36], [4.35, 1.01, 0.62], [2.9, 3.36, 1.22], [4.35, 5.84, 1.8], [2.9, 1.49, 26.17], [4.35, 7.72, 26.75], [2.9, 5.37, 27.36], [7.26, 1.01, 0.62], [5.8, 3.36, 1.22], [7.26, 5.84, 1.8], [5.8, 1.49, 26.17], [7.26, 7.72, 26.75], [5.8, 5.37, 27.36], [-0.0, 8.2, 2.53], [1.45, 1.92, 3.29], [-0.0, 4.37, 3.9], [1.45, 6.78, 4.58], [-0.0, 0.47, 5.31], [1.45, 2.91, 5.96], [-0.01, 5.34, 6.63], [1.44, 7.73, 7.35], [-0.01, 1.45, 8.01], [1.44, 3.89, 8.66], [-0.01, 6.28, 9.4], [1.44, 8.69, 10.07], [-0.01, 2.44, 10.69], [1.43, 4.86, 11.44], [0.01, 7.24, 12.16], [1.43, 1.0, 12.75], [-0.0, 3.34, 13.38], [1.47, 7.72, 14.61], [0.05, 5.35, 15.25], [1.46, 2.89, 15.8], [0.0, 0.52, 16.52], [1.47, 6.81, 17.28], [0.0, 4.35, 17.91], [1.45, 1.94, 18.58], [0.01, 8.25, 19.31], [1.46, 5.81, 19.96], [0.0, 3.38, 20.64], [1.46, 0.99, 21.34], [0.0, 7.27, 22.02], [1.46, 4.83, 22.67], [0.0, 2.43, 23.4], [1.45, 0.02, 24.08], [0.0, 6.27, 24.69], [1.45, 3.84, 25.44], [2.9, 8.2, 2.53], [4.35, 1.92, 3.29], [2.9, 4.37, 3.9], [4.35, 6.78, 4.58], [2.9, 0.47, 5.31], [4.35, 2.91, 5.96], [2.9, 5.34, 6.63], [4.35, 7.73, 7.34], [2.9, 1.44, 8.02], [4.34, 3.88, 8.66], [2.89, 6.29, 9.4], [4.35, 8.67, 10.08], [2.88, 2.43, 10.69], [4.33, 4.85, 11.43], [2.89, 7.21, 12.19], [4.32, 1.0, 12.74], [2.88, 3.34, 13.37], [4.34, 7.75, 14.62], [2.93, 5.37, 15.2], [4.36, 2.9, 15.8], [2.91, 0.54, 16.54], [4.37, 6.8, 17.27], [2.91, 4.35, 17.9], [4.36, 1.95, 18.58], [2.91, 8.25, 19.3], [4.36, 5.81, 19.95], [2.91, 3.38, 20.63], [4.36, 0.99, 21.34], [2.91, 7.27, 22.01], [4.36, 4.83, 22.66], [2.91, 2.43, 23.4], [4.36, 0.02, 24.07], [2.9, 6.28, 24.69], [4.36, 3.84, 25.44], [5.8, 8.2, 2.53], [7.25, 1.92, 3.29], [5.8, 4.37, 3.9], [7.25, 6.78, 4.58], [5.8, 0.47, 5.3], [7.25, 2.91, 5.96], [5.8, 5.34, 6.63], [7.25, 7.73, 7.34], [5.8, 1.44, 8.01], [7.25, 3.89, 8.67], [5.8, 6.28, 9.4], [7.24, 8.69, 10.07], [5.79, 2.44, 10.68], [7.24, 4.85, 11.44], [5.77, 7.23, 12.17], [7.24, 1.02, 12.74], [5.77, 3.32, 13.37], [7.28, 7.74, 14.62], [5.83, 5.37, 15.18], [7.26, 2.88, 15.79], [5.82, 0.53, 16.53], [7.27, 6.8, 17.29], [5.82, 4.36, 17.88], [7.26, 1.94, 18.58], [5.81, 8.25, 19.31], [7.26, 5.81, 19.96], [5.81, 3.39, 20.63], [7.26, 0.99, 21.34], [5.81, 7.27, 22.02], [7.26, 4.83, 22.67], [5.81, 2.43, 23.4], [7.26, 0.02, 24.07], [5.8, 6.28, 24.69], [7.26, 3.84, 25.45], [-1.87, 6.32, 13.44]]}, "run_times": ["search for forms and paths on the learned potential PET-MAD, 10 runs (108 to 121 atoms): 2 to 210 s each on 8 vCPUs (AMD EPYC, Intel Xeon).", "search for forms and paths on the learned potential PET-MAD (121 atoms): 1,604 s on 16 vCPUs (AMD EPYC).", "force constants on the learned potential PET-MAD, from which DFT's optimiser starts, 6 runs (120 to 121 atoms): 35 to 103 s each on 8 vCPUs (AMD EPYC, Intel Xeon).", "r²SCAN relaxations of forms, paths and saddles in the DFT code, 8 runs (120 to 121 atoms): 18 to 74 s each on one H100.", "r²SCAN single point, with a search for lower electronic states, in the DFT code, 9 runs (120 to 121 atoms): 44 to 51 s each on one H100.", "PBEsol stresses of the perfect crystal, for its lattice, in the DFT code (1 atoms): 7 s on 16 vCPUs (AMD EPYC).", "PBEsol single point, with a search for lower electronic states, in the DFT code, 8 runs (108 to 121 atoms): 22 to 26 s each on one H100.", "RPBE stresses of the perfect crystal, for its lattice, in the DFT code (1 atoms): 5 s on 16 vCPUs (AMD EPYC).", "RPBE single point, with a search for lower electronic states, in the DFT code, 7 runs (120 to 121 atoms): 24 to 33 s each on one H100.", "r²SCAN relaxations of forms, paths and saddles in the DFT code, 3 runs (108 to 109 atoms): 125 to 373 s each on 8 vCPUs (AMD EPYC).", "r²SCAN single point, with a search for lower electronic states, in the DFT code, 2 runs (108 atoms): 171 to 172 s each on 16 vCPUs (AMD EPYC).", "PBEsol single point, with a search for lower electronic states, in the DFT code (108 atoms): 28 s on one H200.", "RPBE single point, with a search for lower electronic states, in the DFT code, 2 runs (108 atoms): 14 to 16 s each on one H200.", "r²SCAN single point, with a search for lower electronic states, in the DFT code, 3 runs (109 atoms): 34 to 49 s each on one H200.", "PBEsol single point, with a search for lower electronic states, in the DFT code, 2 runs (109 atoms): 89 to 111 s each on 16 vCPUs (AMD EPYC).", "RPBE single point, with a search for lower electronic states, in the DFT code, 2 runs (109 atoms): 92 s each on 16 vCPUs (AMD EPYC)."]}